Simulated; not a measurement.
{"material": "amorphous Si₇₀P₁₆Ca₁₄ oxide", "nominal_atomic_percent": {"Ca": 4.76, "O": 65.99, "P": 5.44, "Si": 23.81}, "how_its_cells_were_made": "The learned potential PET-MAD-S 1.6 cooled 6 melts of about 100 atoms (starting temperature 4200 to 4500 K) at 92 to 98 K/ps, with its pressure corrected to DFT's, to 45% of their starting temperature, and then to 300 K in a few ps. VASP, in r²SCAN+rVV10 without spin, then relaxed each glass's atoms and volume at 0 K. Springs kept the hot anions from pairing. So fast a quench leaves more disorder than a real glass has, and the composition may really crystallise or unmix.", "cells": 6, "density": {"method": "The volume that VASP's r²SCAN+rVV10 gave after the learned potential's quench.", "known_error": "It was 4% from the measured density (root mean square) in 45 oxide glasses and dense films.", "caution": "Some of these results are doubtful; see the notes after them.", "g_per_cm3": 2.43, "notes_on_the_results": {"caution": ["In cell 4, 10% of the volume lies over 2.2 Å from any atom, where another cell of this glass has 1%. Such holes can put the density, the conductivity and the dielectric constants far under a dense film's."]}}, "thermal_conductivity": {"method": "Calculated by the harmonic theory of Allen and Feldman, in r²SCAN+rVV10 without spin, by our plane-wave PAW DFT code. That relaxed each cell's atoms again at its volume, to 0.003 eV/Å, and found its force constants by perturbation theory, at 500 eV and Γ. They were interpolated to 4×4×4 wavevectors, with the long-ranged forces of the Born charges. A mode's diffusivity sums its couplings to the others by the heat flux, and we gave that sum's delta function a Gaussian's standard deviation of 1.4 to 1.5 meV, which is four spacings of the lower half of the modes. The modes have Bose–Einstein statistics, and the structure is frozen at every temperature. Anharmonicity, the long free paths of sound waves, any electrons' heat and a film's interfaces are left out.", "known_error": "It usually reads low, and it failed its check on films. For about 55 bulk oxide glasses at room temperature, it gave a median 0.8 of the measured value, and 0.65 to 1.1 for eight in ten. About a quarter of those were measured as diffusivities, which we multiplied by our own heat capacities. For 19 oxide and nitride films the median was 0.8 too, but that range was 0.5 to 1.6, and it predicted the changes between one laboratory's films no better than assuming none. In–Zn and In–Ga–Zn oxides read 0.45 to 0.75, and no oxide of Hf or Zr could be checked. Other temperatures are nearly unchecked, and the cold values can be much lower still, as Si₃N₄'s was at 100 K.", "numerical_tests": "In tests on three to fourteen oxide cells each, other k-points, a higher cutoff or HSE06 moved the value at 300 K by under 2%. Twice the atoms moved Al₂O₃'s by 2%, and SiO₂'s by −1 ± 8%. VASP's force constants, with our own sum, agreed within 3% in two cells.", "cautions": ["Some of these results are doubtful; see the notes after them."], "at_300_k_w_per_m_k": 0.824, "its_standard_error_over_the_cells": 0.04, "by_cell_at_300_k_w_per_m_k": {"1": 0.879, "2": 0.752, "3": 0.9, "4": 0.673, "5": 0.91, "6": 0.83}, "thermal_diffusivity_at_300_k_mm2_per_s": 0.464, "by_temperature_w_per_m_k": {"100 K": 0.425, "150 K": 0.581, "200 K": 0.689, "250 K": 0.766, "300 K": 0.824, "400 K": 0.904, "500 K": 0.955, "600 K": 0.989}, "notes_on_the_results": {"cautions": ["In cell 6, some interpolated modes away from Γ are imaginary, and are left out."]}}, "minimum_thermal_conductivity": {"method": "Cahill and Pohl's formula, for comparison, with the speeds of sound from Voigt's averages of VASP's r²SCAN+rVV10 elastic constants. For those a learned potential proposed how the ions follow a strain.", "known_error": "For about 75 oxides and nitrides, the value at 300 K was a median 1.0 times the measured one, and 0.7 to 1.6 for eight in ten. Such cells' Young's moduli average about a fifth under the measured ones, so the speeds are probably a tenth low.", "longitudinal_and_transverse_speeds_km_per_s": [5.61, 3.29], "at_300_k_w_per_m_k": 1.0, "at_high_temperature_w_per_m_k": 1.2}, "thermodynamics": {"method": "Our harmonic sums over the same r²SCAN+rVV10 modes of our DFT code, at constant volume.", "known_error": "They weren't checked against measurements. They leave out anharmonicity, expansion, the glass transition and the configurational entropy.", "heat_capacity_j_per_g_k": {"100 K": 0.275, "150 K": 0.423, "200 K": 0.546, "250 K": 0.647, "300 K": 0.731, "400 K": 0.859, "500 K": 0.947, "600 K": 1.01}, "vibrational_entropy_at_300_k_j_per_k_and_mole_of_atoms": 15.1, "zero_point_energy_mev_per_atom": 100.0}, "vibrations": {"method": "Our sums over the same harmonic r²SCAN+rVV10 modes and Allen–Feldman diffusivities of our DFT code, with the cells pooled. A participation ratio is 1 where all atoms share a mode's energy equally.", "known_error": "They weren't checked against measurements. In four cells of various glasses, VASP's wavenumbers agreed within about 5 cm⁻¹ (root mean square). So small a cell describes the lowest band poorly, and overstates a localised mode's participation ratio.", "columns": ["per cent of the modes", "their mean diffusivity in mm²/s", "per cent of the conductivity at 300 K", "their mean participation ratio at Γ", "per cent of the infrared intensity at Γ, by the Born charges of every cell"], "by_wavenumber_per_cm": {"0 to 100": [7.0, 0.806, 19.7, 0.42, 0.2], "100 to 200": [12.7, 0.668, 28.7, 0.44, 1.1], "200 to 300": [12.2, 0.506, 19.4, 0.44, 2.0], "300 to 400": [12.8, 0.397, 14.3, 0.45, 5.0], "400 to 500": [11.8, 0.278, 8.0, 0.43, 11.2], "500 to 600": [6.5, 0.226, 3.1, 0.35, 3.3], "600 to 700": [4.3, 0.294, 2.1, 0.34, 2.4], "700 to 800": [6.2, 0.254, 2.1, 0.27, 4.5], "800 to 900": [5.0, 0.129, 0.7, 0.17, 5.4], "900 to 1000": [3.3, 0.069, 0.2, 0.09, 11.5], "1000 to 1100": [7.9, 0.179, 0.8, 0.2, 34.8], "1100 to 1200": [6.9, 0.239, 0.7, 0.2, 12.2], "1200 to 1300": [2.6, 0.196, 0.2, 0.09, 5.0], "1300 to 1400": [0.7, 0.077, 0.0, 0.04, 1.4]}}, "dielectric_response": {"method": "Perturbation theory in r²SCAN+rVV10 by our DFT code, on a shifted 2×2×2 mesh, with the ions' part from the harmonic modes at Γ. One soft mode can dominate that part in a cell, so these are medians over every cell.", "known_error": "These weren't themselves checked against measurements. In 356 oxide cells both constants were a median 2% above those of a method in VASP, whose static constant erred by about 25% against measured oxides. That one was 1.6 to 1.8 times too high for five of nine films with much La or Zr, and only 0.4 to 0.6 of the four highest measured constants, those of Nb₂O₅, SrTa₂O₆, LaLuO₃ and a bismuth borate.", "electronic_dielectric_constant": 2.31, "static_dielectric_constant": 5.13, "mean_born_charges_e": {"Ca": 2.34, "O": -1.62, "P": 3.37, "Si": 3.26}}, "run_times": ["r²SCAN+rVV10 relaxation, perturbation theory with a field and Allen–Feldman sums in our DFT code, 6 runs (96 to 103 atoms): 350 to 918 s each on 16 vCPUs (AMD EPYC)."]}